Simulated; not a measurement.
{"title": "The resistivity that dilute Cl adds to NiSi2", "method": "Plane-wave PAW DFT in our DFT code, at 570 eV with a Fermi–Dirac smearing of 0.1 eV. In a small cell of 81 sites, r²SCAN relaxed each defect from one or more shaken starts with no symmetry, and the lowest end was searched for lower electronic and magnetic states in each functional but LAK, which is run without spin, and only where r²SCAN finds no moment. A moment that gains under 0.01 eV is dropped. That form, and up to two within 0.2 eV of it, were then relaxed with their symmetry held in a large cell of 192 sites at the crystal's own lattice, which chose between them. The resistivity is that of a lone defect in the infinite metal, to all orders in the large cell's self-consistent potential (on 3×3×3 k-points), and is averaged over its equivalent sites and orientations. One at.% is one defect for each 100 of the crystal's atoms. At the Ni site, a separate search in that small cell began with the guest in holes beside the empty site, or in the place of an unlike neighbour that had moved onto it. A few of its lowest new ends were further starts, and were ranked in the large cell too. One is taken if it's lower by about 0.02 eV or more. At the Ni site, a lower form of another sort, with the guest well off that site or a host atom off its own, is given separately, as a pair. Its gain is from the final runs, while the energies of the next lowest ends are the relaxations', so the two can differ. PBEsol, RPBE and LAK take the same structure, scaled to their own volume of the crystal. It's the cold, dilute limit, with no phonons, clusters or Kondo effect, and with no spin–orbit coupling unless that is named.", "our tests": "In our r²SCAN tests on about ten symmetric defects in six good metals, a denser mesh or a smearing of 0.04 eV changed the resistivity by at most 2%, and a cell of half the size by at most 4% (or 5% for one very weak scatterer). On 28 impurities' places, about twice as many fresh starts of the same kinds found nothing lower by more than about 0.01 eV, but other kinds of start often did. The functionals' spread is no bound on the error. Every guest between the sites also had a separate search, which began with it in a host atom's place. That found a lower form for about one in twelve, all in compounds, and their records give that form or tell of it. About half of all the guests between the sites also had a wider search in VASP, which led to a form lower than ours for about 4% of them, so some of the rest probably have one too. Where H, B, C, N, O, F, P, S, Cl or Ar stands for a host atom, it was also searched from farther off that site. That found a lower form or pair at about one site in five, as their records say. Other guests had that search only in a few roomy hosts. About 600 of the searched sites also had a wider search in VASP, which led to a still lower form or pair at about 4% of them, so some of the rest probably have one too.", "lab check": "This method passed its lab check on elemental metals. The main method differed from the measured residual resistivities of 67 solutes and vacancies, in 12 elemental metals, by 30% on average, where our limit for passing is 35%. The 6 vacancies were off by a factor of 1.6 on average (5 too high), and the 12 solutes in cobalt by a factor of 1.6 on average (11 too low). The worst was a magnetic solute, too low by a factor of 4.9 in r²SCAN, but within a quarter in three other functionals. The main method differed from 6 less certain values, among them Ru's only two, by a factor of 2.3 on average. We found no measurement for Rh, Ir or a compound.", "host": {"formula": "NiSi2", "structure": "fluorite", "space group": "Fm-3m (225)", "a, b and c in r²SCAN, Å": [5.386, 5.386, 5.386], "note": "By our own energies silicon separates from this compound before it reaches its exact composition. Even beside silicon, Ni would occupy more than 2% of the Si sites at 400 °C in r²SCAN and RPBE, though not in PBEsol, so the real crystal may never be dilute in its defects."}, "defects": [{"defect": "Cl between the sites", "the added resistivity in the dilute limit, in µΩ·cm per at.%, as a mean over directions": {"r²SCAN": 29.4, "PBEsol": 25.8, "RPBE": 24.2, "LAK": 31.0}, "the methods' range, as % of their mean": 25, "that resistivity from the small cell, in r²SCAN": {"relaxed": 28.6}, "the relaxed defect, in r²SCAN": {"nearest atoms' distances from it, Å (and those of their sites in the perfect crystal)": ["1 Ni at 2.07 (1.66)", "2 Si at 2.12 (1.49)"], "largest move of a host atom, Å": 0.79, "swelling of the crystal at a fixed number of sites, Å³, from the stress": 28.4, "Bader charge, e": -1.02, "host atoms' median Bader charges, e": {"Ni": -0.99, "Si": 0.49}}, "search": {"starts": 4, "of which ended in this form": 4}, "doubts": ["Some of these results are doubtful; see the notes after them."], "notes_on_the_results": {"doubts": ["A host atom has moved 0.79 Å from its site, so the name says only how the defect began, and the method is less reliable for it.", "Even the large cell's outer half moves by 0.03 Å (rms), where under 0.01 is usual, so the defect's resistivity and energy may depend on the cell."]}}, {"defect": "Cl bound to a vacancy on the Ni site", "the added resistivity in the dilute limit, in µΩ·cm per at.%, as a mean over directions": {"r²SCAN": 42.1, "PBEsol": 36.4, "RPBE": 33.6, "LAK": 44.6}, "the methods' range, as % of their mean": 28, "that resistivity from the small cell, in r²SCAN": {"relaxed": 42.3, "with the host's atoms left on their sites": 41.7}, "the relaxed defect, in r²SCAN": {"nearest atoms' distances from it, Å (and those of their sites in the perfect crystal)": ["2 Si at 2.15 (1.68)", "2 Si at 2.46 (2.19)"], "largest move of a host atom, Å": 0.54, "distance from the site's middle, Å": 1.22, "swelling of the crystal at a fixed number of sites, Å³, from the stress": 17.8, "Bader charge, e": -1.1, "host atoms' median Bader charges, e": {"Ni": -0.98, "Si": 0.49}}, "search": {"starts": 2, "of which ended in this form": 2}, "doubts": ["Some of these results are doubtful; see the notes after them."], "notes_on_the_results": {"doubts": ["In r²SCAN it's only metastable, since the same atoms are 0.67 eV lower as a pair: Cl at a vacancy of Si, near Si on the Ni site."]}}, {"defect": "Cl bound to a vacancy on the Si site", "the added resistivity in the dilute limit, in µΩ·cm per at.%, as a mean over directions": {"r²SCAN": 25.4, "PBEsol": 22.8, "RPBE": 22.3, "LAK": 27.1}, "the methods' range, as % of their mean": 20, "that resistivity from the small cell, in r²SCAN": {"relaxed": 24.7, "with the host's atoms left on their sites": 23.6}, "the relaxed defect, in r²SCAN": {"nearest atoms' distances from it, Å (and those of their sites in the perfect crystal)": ["3 Ni at 2.32 (2.20)", "3 Si at 2.54 (2.37)"], "largest move of a host atom, Å": 0.18, "distance from the site's middle, Å": 0.68, "swelling of the crystal at a fixed number of sites, Å³, from the stress": 9.1, "Bader charge, e": -0.61, "host atoms' median Bader charges, e": {"Ni": -0.98, "Si": 0.49}}, "search": {"starts": 2, "of which ended in this form": 2}}], "lower pairs": [{"defect": "Cl at a vacancy of Si, near Si on the Ni site", "the added resistivity in the dilute limit, in µΩ·cm per at.%, as a mean over directions": {"r²SCAN": 37.8, "PBEsol": 34.0, "RPBE": 32.7, "LAK": 39.7}, "the methods' range, as % of their mean": 19, "its energy less that of Cl bound to a vacancy on the Ni site, which has the same atoms, eV": {"r²SCAN": -0.67, "PBEsol": -0.56, "RPBE": -0.66}, "that resistivity from the small cell, in r²SCAN": {"relaxed": 37.0}, "the relaxed defect, in r²SCAN": {"nearest atoms' distances from it, Å (and those of their sites in the perfect crystal)": ["3 Ni at 2.35 (2.20)", "3 Si at 2.52 (2.34)"], "largest move of a host atom, Å": 2.23, "distance from the site's middle, Å": 3.08, "its distance from the nearest site, which is Si's, Å": 0.74, "host atoms that moved over 1 Å": ["Si by 2.23 Å, to 0.10 Å from the nearest site, which is Ni's"], "swelling of the crystal at a fixed number of sites, Å³, from the stress": 19.4, "Bader charge, e": -0.64, "host atoms' median Bader charges, e": {"Ni": -0.99, "Si": 0.49}}, "search": {"starts": 3, "of which ended in this form": 1, "next lowest ends, in r²SCAN": [{"eV higher, in the large cell": 0.64, "nearest atoms": {"Si": 4}, "shortest distance, Å": 2.15}]}}], "where it sits": {"about": "Each place's energy over the lowest one's, in eV, with any host atom that it replaces returned to the crystal. Vibrations are left out, and this doesn't say how much dissolves. Those of the lower pairs that have a displaced host atom are left out of all this, and can be the lowest near a bound. The energies depend on the host's chemical potentials, and are given at the two outer bounds, where one of its own point defects costs nothing. A compound that forms a second phase first can stop an eV or more short of either. A functional is left out if those defects lack it, or if in it they would form by themselves. A place that is lowest at both bounds is lowest at any composition, and otherwise these don't settle it.", "at the bound that is rich in Ni": {"between the sites": {"r²SCAN": 2.92, "PBEsol": 2.57, "RPBE": 2.45}, "bound to a vacancy on the Ni site": {"r²SCAN": 2.3, "PBEsol": 2.06, "RPBE": 2.04}, "bound to a vacancy on the Si site": {"r²SCAN": 0.0, "PBEsol": 0.0, "RPBE": 0.0}}, "at the bound that is rich in Si": {"between the sites": {"r²SCAN": 2.17, "PBEsol": 1.92, "RPBE": 1.8}, "bound to a vacancy on the Ni site": {"r²SCAN": 0.05, "PBEsol": 0.0, "RPBE": 0.07}, "bound to a vacancy on the Si site": {"r²SCAN": 0.0, "PBEsol": 0.06, "RPBE": 0.0}}, "halfway between those": {"between the sites": {"r²SCAN": 2.55, "PBEsol": 2.22, "RPBE": 2.13}, "bound to a vacancy on the Ni site": {"r²SCAN": 1.17, "PBEsol": 1.0, "RPBE": 1.05}, "bound to a vacancy on the Si site": {"r²SCAN": 0.0, "PBEsol": 0.0, "RPBE": 0.0}}}, "series": ["The resistivity of Cl between the sites in conductors for wiring", "The resistivity of foreign atoms between the sites of NiSi2", "The resistivity of Cl in place of an atom in conductors for wiring", "The resistivity of foreign atoms on the Ni site of NiSi2", "The resistivity of foreign atoms on the Si site of NiSi2", "The resistivity of Cl paired with a vacancy or a displaced atom in conductors for wiring"], "structures, in r²SCAN": {"crystal": {"primitive vectors, Å": [[0.0, 2.6932, 2.6932], [2.6932, 0.0, 2.6932], [2.6932, 2.6932, 0.0]], "atoms, Å": ["Ni 0 0 0", "Si 1.3466 1.3466 1.3466", "Si 4.0397 4.0397 4.0397"], "supercell, in primitive vectors": [[4, 0, 0], [0, 4, 0], [0, 0, 4]]}, "Cl between the sites": {"place in the crystal, Å": [3.889, 3.419, 2.693], "nearest atoms, from there": ["Cl 0 0 0", "Ni 1.783 -1.047 0", "Si -0.306 1.094 1.784", "Si -0.306 1.094 -1.784", "Si 0.24 -2.217 1.473", "Si 0.24 -2.217 -1.473", "Ni -1.45 2.26 0", "Si -2.652 0.689 -1.39", "Si -2.652 0.689 1.39", "Ni -1.196 -0.741 -2.777", "Ni -1.196 -0.741 2.777", "Si 2.878 0.555 1.343", "Si 2.878 0.555 -1.343", "Si -2.499 -2.045 -1.339", "Si -2.499 -2.045 1.339", "Ni -1.145 -3.413 0", "Ni 1.514 1.954 -2.674", "Ni 1.514 1.954 2.674", "Si 0.121 3.429 -1.329", "Si 0.121 3.429 1.329", "Ni -3.876 -0.69 0", "Si 2.917 -2.194 1.478", "Si 2.917 -2.194 -1.478", "Si 0.178 0.599 4.144", "Si 0.178 0.599 -4.144", "Si 2.843 3.311 1.331", "Si 2.843 3.311 -1.331"]}, "Cl bound to a vacancy on the Ni site": {"place in the crystal, Å": [0.0, 0.0, 0.0], "nearest atoms, from there": ["Cl 0.364 1.162 0", "Si -1.295 -1.189 1.351", "Si -1.295 -1.189 -1.351", "Si 1.318 -1.396 -1.291", "Si 1.318 -1.396 1.291", "Si -1.522 1.332 -1.565", "Si -1.522 1.332 1.565", "Si 1.672 1.674 1.626", "Si 1.672 1.674 -1.626", "Ni -2.629 -2.593 0", "Ni -2.696 2.614 0", "Ni 2.675 -0.02 2.658", "Ni 2.675 -0.02 -2.658", "Ni -0.025 -2.688 2.715", "Ni -0.025 -2.688 -2.715", "Ni -0.005 2.717 -2.791", "Ni -0.005 2.717 2.791", "Ni 2.759 -2.767 0", "Ni -2.821 -0.025 -2.839", "Ni -2.821 -0.025 2.839", "Ni 2.899 2.855 0", "Si -1.339 3.999 -1.346", "Si -1.339 3.999 1.346", "Si -1.343 -4.002 1.343", "Si -1.343 -4.002 -1.343", "Si 1.349 -4.016 -1.361", "Si 1.349 -4.016 1.361"]}, "Cl bound to a vacancy on the Si site": {"place in the crystal, Å": [1.347, 1.347, 1.347], "nearest atoms, from there": ["Cl 0.395 0.395 0.395", "Ni -1.397 -1.397 -1.397", "Ni 1.413 1.413 -1.419", "Ni 1.413 -1.419 1.413", "Ni -1.419 1.413 1.413", "Si -2.7 -0.007 -0.007", "Si -0.007 -2.7 -0.007", "Si -0.007 -0.007 -2.7", "Si -0.034 -0.034 2.862", "Si -0.034 2.862 -0.034", "Si 2.862 -0.034 -0.034", "Si -2.685 -2.685 -0.001", "Si -2.685 -0.001 -2.685", "Si -0.001 -2.685 -2.685", "Si -0.018 -2.696 2.693", "Si -0.018 2.693 -2.696", "Si -2.696 -0.018 2.693", "Si -2.696 2.693 -0.018", "Si 2.693 -0.018 -2.696", "Si 2.693 -2.696 -0.018", "Si 2.72 2.72 -0.011", "Si 2.72 -0.011 2.72", "Si -0.011 2.72 2.72", "Ni 4.057 1.349 1.349", "Ni 1.349 4.057 1.349", "Ni 1.349 1.349 4.057"]}, "Cl at a vacancy of Si, near Si on the Ni site": {"place of the site that lost its atom, Å": [0.0, 0.0, 0.0], "nearest atoms, from there": ["Si 0.057 0.057 0.057", "Si -1.365 -1.365 -1.365", "Si -1.423 -1.423 1.386", "Si -1.423 1.386 -1.423", "Si 1.386 -1.423 -1.423", "Si -1.388 1.426 1.426", "Si 1.426 -1.388 1.426", "Si 1.426 1.426 -1.388", "Cl 1.776 1.776 1.776", "Ni -0.014 -2.719 2.708", "Ni -0.014 2.708 -2.719", "Ni -2.719 -0.014 2.708", "Ni -2.719 2.708 -0.014", "Ni 2.708 -0.014 -2.719", "Ni 2.708 -2.719 -0.014", "Ni -2.725 -2.725 -0.021", "Ni -2.725 -0.021 -2.725", "Ni -0.021 -2.725 -2.725", "Ni 2.805 2.805 -0.073", "Ni 2.805 -0.073 2.805", "Ni -0.073 2.805 2.805", "Si -4.037 1.349 1.349", "Si 1.349 -4.037 1.349", "Si 1.349 1.349 -4.037", "Si 1.324 1.324 4.211", "Si 1.324 4.211 1.324", "Si 4.211 1.324 1.324", "Si 4.081 4.081 1.348", "Si 4.081 1.348 4.081", "Si 1.348 4.081 4.081"]}}, "run_times": ["r²SCAN relaxation of the perfect crystal in our DFT code (3 atoms): 9 s on 8 vCPUs (AMD EPYC).", "r²SCAN relaxations from several starts, without symmetry, in our DFT code, 4 runs (81 to 82 atoms): 284 to 983 s each on 16 vCPUs (AMD EPYC).", "r²SCAN search for lower electronic states in our DFT code, 4 runs (81 to 82 atoms): 213 to 550 s each on 16 vCPUs (AMD EPYC, Intel Xeon).", "PBEsol stresses of the perfect crystal, for its volume, in our DFT code (3 atoms): 7 s on 8 vCPUs (AMD EPYC).", "PBEsol search for lower electronic states in our DFT code, 4 runs (81 to 82 atoms): 143 to 435 s each on 16 vCPUs (AMD EPYC).", "RPBE stresses of the perfect crystal, for its volume, in our DFT code (3 atoms): 7 s on 8 vCPUs (AMD EPYC).", "RPBE search for lower electronic states in our DFT code, 4 runs (81 to 82 atoms): 126 to 246 s each on 16 vCPUs (AMD EPYC).", "r²SCAN relaxation in our DFT code, 4 runs (192 to 193 atoms): 138 to 615 s each on 16 vCPUs (AMD EPYC, Intel Xeon 6975P-C).", "r²SCAN residual resistivity in our DFT code, 10 runs (81 to 193 atoms): 46 to 584 s each on 16 vCPUs (AMD EPYC, Intel Xeon, Intel Xeon 6975P-C, Intel Xeon Platinum 8488C).", "PBEsol residual resistivity in our DFT code, 4 runs (192 to 193 atoms): 144 to 452 s each on 16 vCPUs (AMD EPYC, Intel Xeon 6975P-C).", "RPBE residual resistivity in our DFT code, 4 runs (192 to 193 atoms): 260 to 362 s each on 16 vCPUs (Intel Xeon, Intel Xeon 6975P-C).", "LAK stresses of the perfect crystal, for its volume, in our DFT code (3 atoms): 10 s on 8 vCPUs (AMD EPYC).", "LAK residual resistivity in our DFT code, 4 runs (192 to 193 atoms): 200 to 997 s each on 16 vCPUs (AMD EPYC, Intel Xeon, Intel Xeon 6975P-C).", "r²SCAN single point on the perfect supercell in our DFT code, 2 runs (81 to 192 atoms): 11 to 22 s each on 16 vCPUs (AMD EPYC).", "PBEsol single point on the perfect supercell in our DFT code (192 atoms): 18 s on 16 vCPUs (AMD EPYC).", "RPBE single point on the perfect supercell in our DFT code (192 atoms): 20 s on 16 vCPUs (AMD EPYC).", "r²SCAN stresses of the perfect crystal, for its volume, in our DFT code (3 atoms): 10 s on 8 vCPUs (AMD EPYC)."]}